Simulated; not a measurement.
{"formula": "ZnAl2O4", "space_group": "Fd-3m", "property": "the electronic and static permittivities, Born charges and optical vibrations at Γ", "method": {"name": "the dielectric response, starting from the crystal as relaxed in r²SCAN+D3", "program": "our DFT code", "run_in": "r²SCAN+D3", "as_run": ["Our DFT code calculated the response to a field and the vibrations at Γ by perturbation theory in r²SCAN+D3, for the relaxed crystal."], "by_quantity": ["birefringence: r²SCAN+D3, of the electrons alone, at long wavelengths; in size", "refractive index: r²SCAN+D3, of the electrons alone, at long wavelengths"], "in_general": "Perturbation theory gives the electronic permittivity and, except in most magnets, the Born charges. Where it can't take the ground state's functional, another stands in. Harmonic vibrations give the ions' part. Against measurements, r²SCAN's electronic permittivity was typically 5% off (HSE06's 2%), at worst 31% high or 66% low, and the top frequency 3%. Across 120 crystals, r²SCAN's static permittivity was typically 4% off below 20, and 21% above. Our DFT code gives the electrons' response and force constants. A repeat uses VASP. Our own scripts take slopes where runs give only forces or Berry phases, impose symmetry and sum rules, find the modes, and apply Gonze and Lee's formulas."}, "notes": ["Our DFT code calculated the response to a field and the vibrations at Γ by perturbation theory in r²SCAN+D3, for the relaxed crystal."], "structure": {"origin_choice": 2, "cell": {"a": 8.054}, "sites": [["Zn", "8a", 0.125, 0.125, 0.125], ["Al", "16d", 0.5, 0.5, 0.5], ["O", "32e", 0.2641, 0.2641, 0.2641]], "relaxed_in": "r²SCAN+D3", "starting_structure": "a measured one from the Crystallography Open Database"}, "values": {"electronic_permittivity": 3.22, "static_permittivity": 8.4, "refractive_index": 1.793, "birefringence": 0, "lowest_optical_vibration_at_Γ_in_cm⁻¹": 195, "highest_vibration_at_Γ_without_the_longitudinal_shift_in_cm⁻¹": 789, "highest_vibration_at_Γ_with_the_longitudinal_shift_in_cm⁻¹": 838}, "notes_on_the_results": {"notes": ["Electronic permittivity ε∞, with the ions held: 3.22. Well below the gap and above the vibrations, the mean gives a refractive index of 1.793.", "Born charges in e, as means over directions: Zn +2.08, Al +2.91, O −1.98 (principal values −2.23, −1.85 and −1.85).", "Static permittivity, with the ions free and the cell held: 8.45. Of the 5.23 that the ions add to the mean, 3.15 comes from the vibration at 491 cm⁻¹ (kinetic energy 62% Al and 35% O), 0.81 from that at 222 cm⁻¹ (55% Zn, 23% O and 22% Al) and 0.73 from that at 554 cm⁻¹ (50% O and 45% Al). The polar vibrations' mean frequency, weighted by what each adds and taken over inverse squares, is 398 cm⁻¹.", "Optical vibrations at Γ, without the longitudinal shift, in cm⁻¹: 195 (×3), 222* (×3), 258 (×3), 366 (×3), 402 (×2), 427 (×2), 478 (×3), 491* (×3), 515 (×3), 554* (×3), 610 (×2), 666* (×3), 667 (×3), 677, 778, 789. Those marked * are infrared-active. The lowest one's kinetic energy is 94% Zn, and the highest one's 100% O. With the field that a long polar wave brings, the highest frequency in any direction is 838 cm⁻¹, and that vibration's kinetic energy is 56% O and 42% Al."]}, "run_times": {"this_calculation": ["Our DFT code, r²SCAN+D3 DFPT Γ-point phonons, permittivity and Born charges with their ground state (14 atoms, 4×4×4 k-mesh, 4×4×4 k-mesh for the field's response in a reduced basis): 2.8 min on 4 vCPUs (AMD EPYC)."]}}